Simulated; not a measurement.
{"formula": "Cs2MgCd2Te4", "space_group": "C2/m", "property": "refractive index and optical absorption", "method": {"name": "r²SCAN+rVV10 by independent particles, moved to HSE06's gap, without excitons, local fields, phonons or spin–orbit coupling", "program": "dft", "known_error": "In our tests on 54 crystals with direct gaps over 1.2 eV, it missed the refractive index measured below the gap by 3% on average, while Abbe numbers were about a quarter too high, and absorption near the edge was often only half the measured."}, "notes": ["If p, d or f levels of Te form a band edge, spin–orbit coupling mixes them, which can shrink the spread between polarisations.", "The onsets share the error of HSE06's gap. In our tests on 150 semiconductors to which it gave 1 to 4 eV, HSE06 missed the measured gap by 0.3 eV on average, and was up to about 1 eV too narrow in ionic ones.", "The remaining notes are on the crystal's structure and ground state.", "The gap in r²SCAN+rVV10 is typically 20 to 30% too narrow, by our tests.", "With spin–orbit coupling a gap in r²SCAN+rVV10 is usually too narrow, so it needn't be nearer the real one than the gap without."], "caution": "Some of these results are doubtful; see the notes after them.", "values": {"refractive_index_at_long_wavelengths": 2.45, "electronic_permittivity": 6.02, "refractive_index_at_589_nm": 2.68, "refractive_index_at_589_nm_by_polarisation": {"nearly perpendicular to the ab plane": 2.6, "along b": 2.67, "at 3° from a": 2.77}, "birefringence_at_long_wavelengths": 0.102, "birefringence_at_589_nm": 0.168, "abbe_number": null, "onset_of_direct_absorption_at_1_per_μm_eV": 2.56, "onset_above_band_gap_eV": 0.08, "onset_of_direct_absorption_at_10_per_μm_eV": 3.46, "direct_absorption_at_589_nm_per_μm": 0, "efficiency_of_an_ideal_solar_cell_0.5_μm_thick_by_direct_absorption_percent": 11.1}, "structure": {"cell": {"a": 17.427, "b": 4.454, "c": 8.757, "beta": 107.32}, "sites": [["Cs", "4i", 0.1239, 0, 0.552], ["Mg", "2a", 0, 0, 0], ["Cd", "4i", 0.3298, 0, 0.0251], ["Te", "4i", 0.2047, 0, 0.1879], ["Te", "4i", 0.4882, 0, 0.2182]], "relaxed_in": "r²SCAN+rVV10", "starting_structure": "a calculated one from the Alexandria database"}, "ground_state": {"method": "r²SCAN+rVV10", "program": "dft", "energy_above_hull_meV_per_atom": 38, "magnetic_order": "none"}, "notes_on_the_results": {"notes": ["Every transition is moved up by 0.32 eV, which makes the least direct gap 2.48 eV, as in HSE06. That is also its band gap.", "The transition across r²SCAN+rVV10's least direct gap, at Γ, is allowed: its Kane energy 2|p|²/m is 2.70 eV, as a mean over polarisations. Another strong transition lies only 0.08 eV higher, and isn't counted.", "Some polarisation reaches 1 per μm at 2.50 eV, and at 2.80 eV all of them do, a spread of 0.30 eV. The first polarisation lies at 29° from a and the last at 40° from c, 83° apart.", "Up to 9 eV, the mean ε₂, smoothed by 0.1 eV, has peaks of 9.7 at 4.4 eV and 10 at 5.3 eV.", "The mean index rises by 0.2648 from 656 to 486 nm, for an Abbe number of 6.3, which doesn't count, since the crystal absorbs at or near those wavelengths.", "Sunlight (AM1.5G) offers 6.5 mA/cm² above the band gap of 2.48 eV, of which a film 500 nm thick on a mirror, with no reflection at its front, absorbs 5.6. With only the radiative loss of a perfect absorber with that gap, a film's efficiency would be 11.1%.", "Spin–orbit coupling, which is left out, narrows the least direct gap by 0.26 eV, and may move the onsets by as much."]}, "run_times": {"this_property": ["HSE06 single point with band energies (9 atoms, 36 k-points, bands at 9 k-points): 58 s on 16 vCPUs (Intel Xeon).", "r²SCAN+rVV10 single point with independent-particle optics (9 atoms, 60 k-points, 30-point k-mesh for the optics, 122 bands, k·p interpolation between the k-points): 74 s on 4 vCPUs (Intel Xeon).", "r²SCAN+rVV10 single point with independent-particle optics (9 atoms, 60 k-points, 1 k-point for the optics, 19 empty bands): 36 s on 4 vCPUs (Intel Xeon).", "Together these used 23 vCPU-minutes."]}}